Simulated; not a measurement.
{"formula": "La2MgSi2", "space_group": "P4/mbm", "property": "optical response and colour of a metal", "method": {"name": "r²SCAN", "program": "dft", "known_error": "In our tests on 21 metals, its reflectance near 633 nm missed the measured one by 4 percentage points in the median, but by 19 to 28 in copper, TiN and AuAl₂, and in an earlier test by 38 in VN."}, "notes": ["The spectrum is that of independent particles, without local fields or spin–orbit coupling. The free electrons' damping isn't calculated, but taken as 0.1 eV. The transitions between bands are smeared by 0.1 eV, and their lifetimes, which would smooth peaks and dips, are left out.", "A reflectance is a flat surface's at normal incidence, and the colour is that of its mirror reflection in daylight. They and ε are means over polarisations. The film is free-standing and has that mean ε, and the sunlight is AM1.5G. The sphere is far smaller than the wavelength, and a value for a range is a mean over photon energy. The dip is the lowest clear local minimum from 390 to 750 nm, and its place is only rough.", "r²SCAN misplaces the f levels of La, so the transitions from or to them are unreliable.", "The lowest plasmon is taken as the first energy at which ε₁ rises through zero with an ε₂ under 2, or under 5 if that zero is sharp. The strongest peak of energy loss can lie far higher. Over 8 eV ε₁ often grazes zero, so the plasmon can be many eV wide, and another zero could have counted. Its energy hasn't been tested against measurement."], "values": {"unscreened_plasma_energy_of_free_electrons_eV": 2.41, "least_unscreened_plasma_energy_over_polarisations_eV": 2.3, "polarisation_of_plasmon_and_onset": "along c", "lowest_plasmon_eV": 13.3, "interband_onset_eV": null, "reflectance_percent": {"450 nm": 51, "550 nm": 51, "633 nm": 52, "650 nm": 51}, "permittivity_at_633_nm": {"ε1": 10, "ε2": 24}, "dip_in_reflectance": {"wavelength_nm": 400, "reflectance_percent": 46}, "interband_ε2": {"0.5 eV": 14, "0.75 eV": 14, "1 eV": 13, "1.25 eV": 15, "1.5 eV": 18, "2 eV": 24, "3 eV": 13, "5 eV": 8.1}, "colour_CIELAB": {"L*": 77, "a*": 0, "b*": 1, "C*": 1}, "sunlight_absorbed_by_an_opaque_piece_percent": 52, "daylight_through_a_10_nm_film_percent": 20, "width_of_hyperbolic_range_eV": 0.0, "absorption_of_a_small_sphere_in_water_um2_per_um3": {"400 to 700 nm": 13, "700 to 1350 nm": 3.6}, "mean_interband_ε2_from_800_to_2500_nm": 15}, "structure": {"cell": {"a": 7.533, "c": 4.499}, "sites": [["La", "4g", 0.1802, 0.6802, 0], ["Mg", "2b", 0, 0, 0.5], ["Si", "4h", 0.3874, 0.8874, 0.5]], "relaxed_in": "r²SCAN", "starting_structure": "a calculated one from the Materials Project"}, "ground_state": {"method": "r²SCAN", "program": "dft", "energy_above_hull_meV_per_atom": 0, "magnetic_order": "none"}, "notes_on_the_results": {"notes": ["The free electrons' plasma energy is 2.41 eV (2.3 across c and 2.6 along c). The plasmon is given for light polarised along c, where the crystal conducts best. That polarisation's ε₁ first rises through zero at 0.53 eV, but with an ε₂ of 8.7 that is too damped to count as a plasmon. The lowest zero that is sharp, or has little loss, is the plasmon at 13.30 eV.", "Up to 8 eV, the mean ε₂ of the transitions between bands has a local peak of 24 at 2.0 eV. For light polarised along c, the ε₂ of the transitions between bands is already over 1 at 0.3 eV, the lowest energy that is looked at, so no onset is given. A clear window, in which it stays under 1 just above the plasmon, is looked for only where the plasmon lies under 5 eV.", "The absorption of a small sphere of it in water has no strong, clear peak between 0.5 and 5 eV, but rises to 61 μm² per μm³ by 5 eV. The sphere's plasmon needs ε₁ near −3.5 and a small ε₂.", "From 2.60 eV to 3.57 eV, ε₁ is negative for one polarisation and positive for another, and that is the widest of several such stretches. But to count as hyperbolic it has to be larger in size than ε₂ in both, and no such range is 0.05 eV wide. Within that stretch it comes nearest at 2.92 eV, where ε is −2.3 + 15i across c and 2.2 + 13i along c."]}, "run_times": {"this_property": ["r²SCAN single point with independent-particle optics (10 atoms, 224 k-points, 112-point k-mesh for the optics, 161 bands, k·p interpolation between the k-points): 88 s on 4 vCPUs (AMD EPYC)."]}}